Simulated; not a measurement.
{"formula": "N", "space_group": "Pa-3", "property": "thermal expansion", "method": {"name": "the quasi-harmonic approximation to first order (Grüneisen's relation), by finite displacements in r²SCAN+rVV10", "program": "The DFT code for the forces and stresses, with our own scripts for the phonons and their sums", "known_error": "In our test of r²SCAN on 31 insulators without moments, mostly simple and all bonded in three dimensions, which left out unsettled results, the mean coefficient near 300 K was typically 9% from the measured one, and nine in ten were within 20%."}, "notes": ["The remaining notes are on the crystal's structure and ground state.", "In a crystal of molecules, the gap in r²SCAN+rVV10 was typically 35 to 45% narrower than by G₀W₀ in our tests."], "structure": {"cell": {"a": 5.477}, "sites": [["N", "8c", 0.0576, 0.0576, 0.0576]], "relaxed_in": "r²SCAN+rVV10", "starting_structure": "a calculated one from the Materials Project"}, "values": {"mean_linear_expansion_at_300_K_1e-6_per_K": null}, "ground_state": {"method": "r²SCAN+rVV10", "program": "dft", "energy_above_hull_meV_per_atom": 0, "magnetic_order": "none"}, "notes_on_the_results": {"notes": ["The expansion isn't settled, since at the few wavevectors that were calculated some modes change so steeply with strain that by 300 K the terms which this first-order theory leaves out are large. The mode most at fault lies at 65 cm⁻¹, and has a Grüneisen parameter of 2.6. Taken at face value it gives a mean linear coefficient of 240 × 10⁻⁶/K. The numbers that follow may be far off, and aren't counted as results. The phonons are frozen waves at 2 special wavevectors, in supercells of up to 16 atoms, with the crystal pulled and pushed by up to 0.8%. The wavevectors were chosen from the lattice alone, since none of the learned potentials could guide the choice.", "At 300 K the mean linear coefficient is 240 × 10⁻⁶/K. The mean coefficient is 229 at 100 K and 238 at 200 K. By 400 K its mean length has changed by over 1.7%, beyond which this first-order theory isn't trusted. At face value, and if the crystal stays solid, it gives 241 at 400 K, 241 at 500 K, 242 at 700 K, 242 at 1000 K, 242 at 1300 K and an average of 242 from 300 to 1000 K, which isn't counted as a result. The modes and the stiffness are kept as at 0 K, so above 300 K a real crystal's coefficient usually rises further than these do.", "At 300 K the coefficient is the mean Grüneisen parameter, 1.02, times the heat capacity, 1.61 J/(K cm³), over three times the bulk modulus, 2.3 GPa by Reuss's bound, all at the volume that zero-point motion gives at 0 K. The first two multiply to the thermal pressure coefficient, by which the pressure rises at fixed volume: 1.65 MPa/K. The full quasi-harmonic approximation, which lets the crystal soften as it swells, runs away by 300 K.", "The lowest third of the modes, at 49 cm⁻¹ on average, have a Grüneisen parameter of 1.67, and add 158 × 10⁻⁶/K to the mean coefficient. For the middle third (86 cm⁻¹) those are 0.90 and 83.9, and for the highest (1255 cm⁻¹) −0.05 and −2.1. Each parameter may be off by 0.4 or more. Modes with a negative Grüneisen parameter cancel 9% of what the rest adds.", "Zero-point motion changes the static crystal's volume by +3.16%, and warming to 300 K by a further +20.87%, which makes 25.60 Å³ per atom. The bulk modulus, 3.2 GPa in the static crystal, changes far more steeply with that than a crystal's usually does. So it isn't given when warm, and the coefficients, which are divided by it, are less sure. The heat capacity at 300 K is 20.5 J/(K·mol of atoms) at constant volume, and 25.1 at constant pressure.", "In DFT the crystal passes our test of stability at the wavevectors that give these numbers, at the volume that it has at rest. But in the learned potentials PET-MAD and PET-OMat, which relax the structure in place of DFT, the crystal has modes that are very soft or change very steeply with strain. If it has a very soft mode after all, so few wavevectors miss what that adds. Left out are defects, melting and other changes of phase, and any anharmonicity beyond the modes' shift with strain. With no bonded network the motions are very anharmonic, so the coefficients may be far off, above all along an axis.", "A separate calculation of its harmonic spectrum, by frozen waves, found no imaginary mode at its own wavevectors."]}, "run_times": {"this_property": ["The learned potential PET-OMAD, relaxation (8 atoms): 11 s on 4 vCPUs (AMD EPYC).", "The learned potential PET-MAD, relaxation, and quasi-harmonic phonons in supercells (8-atom unit cell): 53 s on 4 vCPUs (AMD EPYC).", "The learned potential PET-OMat, relaxation, and quasi-harmonic phonons in supercells (8-atom unit cell): 53 s on 4 vCPUs (AMD EPYC).", "r²SCAN+rVV10 single point, 20 runs: from 7 s (8 atoms, 128 k-points) to 3.1 min (16 atoms, 36 k-points, 531 eV cutoff) on 4 vCPUs, summing to 32 min.", "Together these used 2.2 vCPU-hours."]}}